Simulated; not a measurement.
{"formula": "CsPb2Br5", "space_group": "I4/mcm", "property": "relaxed structure and ground state", "method": {"name": "PBE", "program": "VASP 6.6.1", "in_general": "The crystal is relaxed with density functional theory in VASP, a plane-wave PAW code, using PBE, a GGA functional, with spin. DFT starts from a learned potential's guess (PET-MAD or PET-OMat) where that lies near the starting structure, and from the starting structure too where the guess goes far. A few collinear magnetic orders are tried wherever a moment survives, and the relaxation keeps the starting symmetry unless such an order lowers it. All this is at 0 K, for perfectly ordered crystals, without zero-point energy, spin–orbit coupling, a Hubbard U or long-range dispersion forces. VASP gives the energies, forces and stresses, and our own optimiser moves the atoms and the cell, with the stress corrected for the finite cutoff.", "caveats": ["Spin–orbit coupling, which is left out, may narrow this gap. In our tests on 186 insulators with lead, pooled over methods from PBE and r²SCAN to hybrids and G₀W₀, it took 0.3 eV off the gap in the median, and up to 1.4."]}, "structure": {"cell": {"a": 8.606, "c": 16.064}, "sites": [["Cs", "4a", 0, 0, 0.25], ["Pb", "8h", 0.1693, 0.6693, 0], ["Br", "4c", 0, 0, 0], ["Br", "16l", 0.1535, 0.6535, 0.3764]], "relaxed_in": "PBE", "starting_structure": "a calculated one from the Materials Project", "before_relaxation": {"space_group": "I4/mcm", "cell": {"a": 8.537, "c": 15.586}, "sites": [["Cs", "4a", 0, 0, 0.25], ["Pb", "8h", 0.1674, 0.6674, 0], ["Br", "4c", 0, 0, 0], ["Br", "16l", 0.1538, 0.6538, 0.3736]]}}, "values": {"volume_Å3_per_atom": 37.18, "density_g_per_cm3": 5.29, "formation_energy_eV_per_atom": -1.173, "band_gap_eV": 3.08, "least_direct_gap_eV": 3.17, "magnetic_order": "none"}, "notes_on_the_results": {"notes": ["Relaxed CsPb₂Br₅: space group I4/mcm, 16 atoms in the primitive cell, 37.18 Å³ per atom, 5.29 g/cm³", "Neighbours: Cs has 10 Br (8 at 3.84 and 2 at 4.02 Å). Pb has 8 Br (2 at 2.93, 2 at 3.20 and 4 at 3.42 Å). Br1 has 4 Pb at 3.20 Å and 2 Cs at 4.02 Å. Br2 has 3 Pb (1 at 2.93 and 2 at 3.42 Å) and 2 Cs at 3.84 Å.", "Formation energy: −1.173 eV per atom, from bcc Cs (space group Im-3m), fcc Pb (space group Fm-3m) and solid Br₂ (space group Cmce).", "Magnetism: no moments survive from a start with parallel spins.", "Band gap (PBE): 3.08 eV, indirect, from a point near k = (0.5, 0, 0) to the zone-boundary point k = (0, 0, 1). The least direct gap is 3.17 eV, at the zone-boundary point k = (0, 0, 1). Spin–orbit coupling, which is left out, may narrow this gap. In our tests on 186 insulators with lead, pooled over methods from PBE and r²SCAN to hybrids and G₀W₀, it took 0.3 eV off the gap in the median, and up to 1.4. Here k is in the reciprocal axes of the conventional cell."]}, "run_times": {"this_calculation": ["The learned potential PET-MAD, first guess at the structure, which DFT may not use (16 atoms): 8 s on 4 vCPUs (AMD EPYC).", "VASP, PBE single point (16 atoms, 16 k-points, spin-polarised, light settings): 43 s on 32 vCPUs (Intel Xeon).", "The learned potential PET-OMat, finite-difference Hessian to precondition DFT's relaxation, 2 runs (16 atoms): 10 to 13 s each on 4 vCPUs.", "VASP, PBE relaxation, 2 runs (16 atoms): 2.0 min (32 k-points, 3 steps) and 3.3 min (16 k-points, 4 steps) on 32 vCPUs (Intel Xeon).", "VASP, PBE single point with band energies (16 atoms, 16 k-points, bands at 65 k-points): 2.5 min on 32 vCPUs (Intel Xeon).", "Together these used 4.6 vCPU-hours."]}}